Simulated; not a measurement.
{"formula": "C8H10Cl2N6Zn", "space_group": "C2/c", "property": "relaxed structure and formation energy", "method": {"name": "r²SCAN+rVV10", "program": "dft", "known_error": "On molecular and organic crystals with hydrogen in our tests, none with a Hubbard U, it put 14 formation energies 0.1 eV per atom below their measured enthalpies, and made volumes 5% too small, on average. Its competing phases and elements may have used any of our builds. Put on one zero, their energies agreed within 0.13 meV per atom in nine of ten, but about one magnetic run in fifty ended in another state."}, "notes": ["The hull is built from a list of measured and predicted phases of these elements, in the same method. Most of those were relaxed by a learned potential and then loosely by DFT, which in a few left the potential's cell as it was.", "The formation energy leaves out zero-point energy, which matters with so much hydrogen, and in our tests those of compounds rich in N–H bonds lay 0.06 to 0.19 eV per atom below their measured enthalpies.", "The cohesive energy is relative to free atoms, and not to free molecules.", "An organic compound can lie far above the hull and still keep, since its bonds change only over high barriers.", "The groups are judged by their atoms' distances, and leave out bonds to metals.", "A label such as C1 counts that element's sites, in the structure's order.", "The formation energy is relative to hcp Zn, graphite, N₂ molecules, H₂ molecules and Cl₂ molecules.", "Our list of phases has no other structure of this formula, so none was compared.", "In a crystal of molecules, the gap in r²SCAN+rVV10 was typically 35 to 45% narrower than by G₀W₀ in our tests."], "structure": {"cell": {"a": 10.456, "b": 12.784, "c": 8.779, "beta": 97.74}, "sites": [["Zn", "4e", 0, 0.2515, 0.25], ["C", "8f", 0.0717, 0.3774, 0.9848], ["C", "8f", 0.1729, 0.1175, 0.9109], ["C", "8f", 0.2402, 0.3397, 0.1755], ["C", "8f", 0.2232, 0.0792, 0.0553], ["N", "8f", 0.054, 0.3783, 0.5674], ["N", "8f", 0.1126, 0.3364, 0.1259], ["N", "8f", 0.1522, 0.4184, 0.8923], ["H", "8f", 0.0853, 0.4045, 0.6763], ["H", "8f", 0.0706, 0.1148, 0.8713], ["H", "8f", 0.1174, 0.3371, 0.5142], ["H", "8f", 0.1603, 0.0472, 0.1324], ["H", "8f", 0.2297, 0.1942, 0.7121], ["Cl", "8f", 0.1283, 0.1522, 0.4158]], "relaxed_in": "r²SCAN+rVV10", "before_relaxation": {"source": "a measured one from the Crystallography Open Database", "space_group": "C2/c", "cell": {"a": 10.744, "b": 13.454, "c": 8.806, "beta": 97.01}, "sites": [["Zn", "4e", 0, 0.2451, 0.25], ["C", "8f", 0.0696, 0.3725, 0.988], ["C", "8f", 0.1842, 0.1143, 0.9082], ["C", "8f", 0.2323, 0.3378, 0.1742], ["C", "8f", 0.2334, 0.0778, 0.0492], ["N", "8f", 0.0526, 0.3712, 0.5641], ["N", "8f", 0.109, 0.3313, 0.1258], ["N", "8f", 0.1469, 0.4169, 0.8973], ["H", "8f", 0.088, 0.404, 0.64], ["H", "8f", 0.0999, 0.1071, 0.8709], ["H", "8f", 0.108, 0.34, 0.518], ["H", "8f", 0.179, 0.0478, 0.1099], ["H", "8f", 0.2373, 0.1911, 0.7327], ["Cl", "8f", 0.1268, 0.1517, 0.4149]]}}, "values": {"formation_energy_eV_per_atom": -0.248, "energy_above_hull_meV_per_atom": 152, "cohesive_energy_eV_per_atom": 4.62, "band_gap_eV": 3.09, "gap_is_direct": false, "least_direct_gap_eV": 3.25, "density_g_per_cm3": 1.87, "volume_Å3_per_atom": 10.77, "magnetic_order": "none", "covalent_groups_of_non_metals_per_formula_unit": {"C4H5N3": 2}, "dimensions_of_bonding": 0, "is_polar": false, "nearest_neighbours_Å": {"N–H": 1.01, "C–H": 1.08, "C–N": 1.32, "Zn–N": 2.02, "Zn–Cl": 2.24}, "neighbours": {"Zn": "2 N at 2.02 Å (115° apart) and 2 Cl at 2.24 Å [ZnN₂Cl₂ tetrahedron, angles 107 to 115°]", "C1": "3 N (1 at 1.33, 1 at 1.35 and 1 at 1.36 Å)", "C2": "1 H at 1.08 Å and 2 C at 1.37 and 1.39 Å (C–C–C 116°)", "C3 and C4": "1 H at 1.09 Å, 1 N at 1.32 to 1.35 Å and 1 C at 1.37 to 1.39 Å (N–C–C 122 to 123°)", "N1": "2 H at 1.01 and 1.02 Å (117° apart) and 1 C at 1.33 Å", "N2": "2 C at 1.35 and 1.36 Å (117° apart) and 1 Zn at 2.02 Å", "N3": "2 C at 1.32 and 1.35 Å (118° apart)", "H1": "1 N at 1.02 Å, facing 1 N at 1.94 Å (N–H···N 166°)", "H2, H4 and H5": "1 C at 1.08 to 1.09 Å", "H3": "1 N at 1.01 Å, facing 1 Cl at 2.52 Å (N–H···Cl 135°)", "Cl": "1 Zn at 2.24 Å"}, "lowest_mixture_of_other_formulas": [{"formula": "Zn(NH3)2Cl2", "space_group": "Ima2", "share_of_atoms": 0.407, "formation_energy_eV_per_atom": -0.771, "structure_is_by_analogy": true}, {"formula": "C3H6N6", "space_group": "P2_1/c", "share_of_atoms": 0.37, "formation_energy_eV_per_atom": -0.23}, {"formula": "C", "share_of_atoms": 0.222}], "energy_above_that_mixture_meV_per_atom": 152}, "measured": ["Measured at 302 K: a = 10.744 Å, b = 13.454 Å, c = 8.806 Å and β = 97.01° (Lin and Zeng, Acta Crystallographica E, 2007; COD 2213762). The relaxed volume is 8.0% smaller. In the measured cell, the relaxed fractional coordinates put every atom but H within 0.14 Å of its measured place, and every H within 0.34 Å. A measured place of H is often rough, above all where it was found with X-rays, which hardly see H and put it too near the atom that it is bonded to."], "notes_on_the_results": {"notes": ["DFT reaches this structure both by itself and after a learned potential has taken the relaxation's first steps. No distortion of lower symmetry was looked for, except any that an order of spins or orbitals brings, so the crystal may be unstable against one.", "Its volume ends 8% smaller than in the measured structure from which it began. The calculation leaves out thermal and zero-point expansion.", "The strongest bonds, judged by their lengths, form separate ZnC₈N₆H₁₀Cl₂ groups, and the shortest contact between those is N–H at 1.94 Å. Between atoms other than H it is N–N at 2.94 Å.", "No moments survive from a start with parallel spins.", "The band gap is indirect, from Γ to the zone-boundary point k = (0, 1, 0). The least direct gap lies at a point near k = (0.5, 0.2, 0.06). Here k is in the reciprocal axes of the conventional cell."]}, "run_times": {"relaxation_and_ground_state": ["The learned potential PET-MAD, first guess at the structure, which DFT may not use (54 atoms): 16 s on 4 vCPUs (Intel Xeon).", "r²SCAN+rVV10 single point, 2 runs (54 atoms, 16 k-points, spin-polarised): 11 to 14 s each on 16 vCPUs.", "r²SCAN+rVV10 relaxation, 4 runs (54 atoms): from 20 s (12 k-points, 7 steps) to 35 s (16 k-points, 13 steps) on 16 vCPUs (Intel Xeon), summing to 1.7 min.", "r²SCAN+rVV10 single point with band energies, 3 runs (54 atoms, 24 k-points): from 10 s (bands at 26 k-points) to 40 s (bands at 53 k-points) on 16 vCPUs (Intel Xeon), summing to 66 s.", "Together these used 53 vCPU-minutes."]}}